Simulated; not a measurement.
{"formula": "Mg8Al3", "space_group": "P-1", "property": "electric field gradients and quadrupole couplings", "method": {"name": "r²SCAN", "program": "dft", "known_error": "In our tests on 74 crystals, 83 quadrupole couplings of various elements lay typically 10% from the measured ones, and within 25% four times in five, though small ones can be far off."}, "notes": ["The gradients are for atoms at rest. Vzz is the tensor's principal value of largest size. A coupling is the size of eQVzz/h, for the isotope's tabulated quadrupole moment Q (Stone, IAEA, INDC(NDS)-0833, 2021). A site's number counts its element's sites in the structure's order."], "caution": "Some of these results are doubtful; see the notes after them.", "values": {"sites": {"Mg1": {"Vzz_1e21_V_per_m2": 0.54, "asymmetry": 0.68, "isotope": "25Mg", "quadrupole_coupling_size_MHz": 2.6, "highest_NQR_line_MHz": 0.725}, "Mg2": {"Vzz_1e21_V_per_m2": 0.81, "asymmetry": 0.21, "isotope": "25Mg", "quadrupole_coupling_size_MHz": 3.92, "highest_NQR_line_MHz": 1.17}, "Mg3": {"Vzz_1e21_V_per_m2": 1.44, "asymmetry": 0.25, "isotope": "25Mg", "quadrupole_coupling_size_MHz": 6.91, "highest_NQR_line_MHz": 2.05}, "Mg4": {"Vzz_1e21_V_per_m2": 0.5, "asymmetry": 0.32, "isotope": "25Mg", "quadrupole_coupling_size_MHz": 2.4, "highest_NQR_line_MHz": 0.705}, "Mg5": {"Vzz_1e21_V_per_m2": 0.49, "asymmetry": 0.56, "isotope": "25Mg", "quadrupole_coupling_size_MHz": 2.36, "highest_NQR_line_MHz": 0.671}, "Mg6": {"Vzz_1e21_V_per_m2": 0.9, "asymmetry": 0.22, "isotope": "25Mg", "quadrupole_coupling_size_MHz": 4.33, "highest_NQR_line_MHz": 1.29}, "Mg7": {"Vzz_1e21_V_per_m2": 0.54, "asymmetry": 0.76, "isotope": "25Mg", "quadrupole_coupling_size_MHz": 2.58, "highest_NQR_line_MHz": 0.709}, "Mg8": {"Vzz_1e21_V_per_m2": -0.65, "asymmetry": 0.24, "isotope": "25Mg", "quadrupole_coupling_size_MHz": 3.11, "highest_NQR_line_MHz": 0.923}, "Al1": {"Vzz_1e21_V_per_m2": 0.48, "asymmetry": 0.6, "Vzz_axis": "at 61° to its shortest bond (to Mg)", "isotope": "27Al", "quadrupole_coupling_size_MHz": 1.71, "highest_NQR_line_MHz": 0.484}, "Al2": {"Vzz_1e21_V_per_m2": 0.68, "asymmetry": 0.76, "Vzz_axis": "at 77° to its shortest bond (to Mg)", "isotope": "27Al", "quadrupole_coupling_size_MHz": 2.41, "highest_NQR_line_MHz": 0.664}, "Al3": {"Vzz_1e21_V_per_m2": 0.49, "asymmetry": 0.51, "Vzz_axis": "at 71° to its shortest bond (to Mg)", "isotope": "27Al", "quadrupole_coupling_size_MHz": 1.75, "highest_NQR_line_MHz": 0.502}, "Al4": {"Vzz_1e21_V_per_m2": 0.89, "asymmetry": 0.8, "Vzz_axis": "at 74° to its shortest bond (to Mg)", "isotope": "27Al", "quadrupole_coupling_size_MHz": 3.17, "highest_NQR_line_MHz": 0.867}}}, "structure": {"cell": {"a": 8.127, "b": 8.262, "c": 8.378, "alpha": 69.75, "beta": 77.81, "gamma": 61.76}, "sites": [["Mg", "2i", 0.0099, 0.0944, 0.6413], ["Mg", "2i", 0.0348, 0.6232, 0.1034], ["Mg", "2i", 0.1281, 0.6458, 0.6964], ["Mg", "2i", 0.3113, 0.22, 0.3361], ["Mg", "2i", 0.3127, 0.9839, 0.1162], ["Mg", "2i", 0.3227, 0.1732, 0.7103], ["Mg", "2i", 0.3484, 0.7224, 0.8886], ["Mg", "2i", 0.3869, 0.5586, 0.3354], ["Al", "1a", 0, 0, 0], ["Al", "1g", 0, 0.5, 0.5], ["Al", "2i", 0.3398, 0.34, 0.961], ["Al", "2i", 0.3471, 0.8396, 0.5025]], "relaxed_in": "r²SCAN", "starting_structure": "a guess, made by putting other elements into another crystal's structure, and relaxing or resizing it with learned potentials"}, "ground_state": {"method": "r²SCAN", "program": "dft", "energy_above_hull_meV_per_atom": 35, "magnetic_order": "none"}, "notes_on_the_results": {"notes": ["At Al2, a coarser mesh of k-points changes the gradient by 9%.", "At Al3, a coarser mesh of k-points changes the gradient by 10%.", "By Löwdin's projections, Al2's p orbital along the axis of Vzz holds 1.24 electrons, and the two across it 1.26 each on average; Al3's p orbital along the axis of Vzz holds 1.27 electrons, and the two across it 1.29 each on average; Al4's p orbital along the axis of Vzz holds 1.24 electrons, and the two across it 1.28 each on average. These counts move charge from anions to cations, so they compare only between sites with like neighbours, and to about 0.03 electron. In our tests an imbalance of under 0.2 electron followed the gradient poorly.", "At Mg1, Mg2, Mg3, Mg4, Mg5, Mg6, Mg7 and Mg8, a coarser mesh of k-points may change the gradient by up to a quarter, or by 0.04 × 10²¹ V/m² where it is small."]}, "run_times": {"this_property": ["r²SCAN single point with electric field gradients, 2 runs (22 atoms): 26 s (210 k-points) and 39 s (448 k-points) on 16 vCPUs (AMD EPYC).", "r²SCAN single point (22 atoms, 210 k-points): 35 s on 16 vCPUs (AMD EPYC).", "Together these used 27 vCPU-minutes."]}}